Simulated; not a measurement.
{"formula": "BiB3O6", "space_group": "Pca2_1", "property": "piezoelectric response", "method": {"name": "r²SCAN, from the Berry phases and stresses of strained cells, the Born charges and the vibrations at Γ, at 0 K", "program": "dft", "known_error": "In our tests of r²SCAN on three crystals like wurtzite, d₃₃ was 2 to 20% from the measured one, and a soft crystal's coefficients, or those whose electrons' and atoms' parts largely cancel, can be much further off."}, "notes": ["The coefficients are the independent ones of one domain, in Voigt's notation, with x along a and y in the plane of a and b. e is for a held strain, and d for a free crystal. Both change sign in the inverted crystal.", "The values leave out spin–orbit coupling.", "The remaining notes are on the crystal's structure and ground state.", "With spin–orbit coupling a gap in r²SCAN is usually too narrow, so it needn't be nearer the real one than the gap without."], "values": {"largest_longitudinal_e_C_per_m2": 1.22, "largest_longitudinal_d_pC_per_N": 3.4, "largest_shear_d_pC_per_N": 4.8, "size_of_hydrostatic_d_pC_per_N": 7.9, "largest_longitudinal_g_mV_m_per_N": 17.7, "largest_thickness_coupling_k2_percent": 2.3, "largest_shear_thickness_coupling_k2_percent": 1.6, "largest_clamped_film_e31f_C_per_m2": 1.31, "largest_harvesting_figure_GPa": 7.2, "e_C_per_m2": {"e15": -0.41, "e24": -0.5, "e31": -1.53, "e32": -0.95, "e33": -1.06}, "d_pC_per_N": {"d15": -3.5, "d24": -4.8, "d31": -4.0, "d32": -2.0, "d33": -1.9}, "elastic_constants_GPa": {"C11": 321, "C12": 58.5, "C13": 71.4, "C22": 315, "C23": 47.7, "C33": 350, "C44": 106, "C55": 117, "C66": 90.4}}, "structure": {"cell": {"a": 18.464, "b": 4.461, "c": 4.288}, "sites": [["Bi", "4a", 0.1622, 0.1548, 0], ["B", "4a", 0.0016, 0.8245, 0.0808], ["B", "4a", 0.0723, 0.6717, 0.5529], ["B", "4a", 0.2128, 0.634, 0.5298], ["O", "4a", 0.0181, 0.8722, 0.7263], ["O", "4a", 0.0602, 0.3617, 0.628], ["O", "4a", 0.0679, 0.7365, 0.2231], ["O", "4a", 0.1458, 0.7572, 0.6621], ["O", "4a", 0.2116, 0.3093, 0.5374], ["O", "4a", 0.2244, 0.7466, 0.2114]], "relaxed_in": "r²SCAN", "starting_structure": "a calculated one from the Materials Project"}, "ground_state": {"method": "r²SCAN", "program": "dft", "energy_above_hull_meV_per_atom": 0, "magnetic_order": "none"}, "notes_on_the_results": {"notes": ["The longitudinal e is largest in size along (x, y, z) = (0.63, 0.00, 0.78), at −1.22 C/m². Of that, +0.04 comes from the electrons with the atoms held, and −1.26 from the atoms' shifts, to which the vibration at 100 cm⁻¹ (48% O, 36% Bi and 16% B, by kinetic energy) gives −1.50.", "A plate's most nearly longitudinal thickness vibration has a coupling k² of up to 2.3%, with the plate's normal along (x, y, z) = (0.72, 0.00, 0.69). Along it, the static permittivity with the cell held is 21.7, and the stiffness against stretching is 320 GPa. A shear thickness vibration's k² is up to 1.6%, with the normal along b. Its motion is along (x, y, z) = (0.00, 0.00, 1.00), with an e of 0.50 C/m² in size and a stiffness at zero field of 106 GPa. The static permittivity along that normal is 16.3.", "In a film that its substrate holds in the plane, the transverse coefficient e₃₁,f, which is the charge on its faces for a stretch in the plane, is up to 1.31 C/m² in size, with the film's normal along c. With that normal, e₃₁,f is −1.31 C/m² for a stretch along (x, y, z) = (1.00, 0.00, 0.00), against −0.81 for one across that. Of the −1.31, −0.58 comes from the electrons with the atoms held, and −0.73 from the atoms' shifts, to which the vibration at 100 cm⁻¹ (48% O, 36% Bi and 16% B, by kinetic energy) gives −1.27. The harvesting figure e₃₁,f²/ε is up to 7.2 GPa, with the normal along c, where the film's relative permittivity is 27.1.", "In size, the largest longitudinal d is 3.4 pC/N, along (x, y, z) = (0.74, 0.00, 0.67). The largest voltage coefficient g of a plate with electrodes on its faces, which is d over the free crystal's permittivity, both along its normal, is 17.7 mV m/N, along (x, y, z) = (0.82, 0.00, 0.58). The largest shear coefficient of any cut is 4.8 pC/N in size, with the field along b, and the shear in a plane that contains the field. The hydrostatic coefficient, which is the polarisation that an equal pressure on all sides gives, is 7.9 pC/N in size. For a field along the polar axis, in whichever sense gives the larger result, the least of the three principal strain coefficients is 1.9 pC/N, so the crystal swells in every direction.", "The remaining notes are on the crystal's structure and ground state.", "Without spin–orbit coupling, a wide gap in r²SCAN of an oxide of Bi is typically within about 10% of the measured edge of absorption."]}, "run_times": {"this_property": ["r²SCAN DFPT Γ-point phonons, permittivity and Born charges with their ground state (40 atoms, 30 k-points, further k-points of its own for the field's response): 2.3 min on 16 vCPUs (AMD EPYC).", "r²SCAN single point with Berry-phase polarisation, 7 runs (40 atoms, 72 k-points): 14 to 28 s each on 16 vCPUs (AMD EPYC), summing to 2.2 min.", "Together these used 72 vCPU-minutes."]}}